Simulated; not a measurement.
{"material": "amorphous Al₅₃Sr₃₇P₁₀ oxide", "family": "silicate glasses and oxynitrides", "design": {"base": "Al", "second": "Sr", "second_percent": 37, "third": "P", "third_percent": 10, "fourth": null, "fourth_percent": 0, "nitrogen": 0}, "nominal_atomic_percent": {"Al": 21.95, "O": 58.59, "P": 4.14, "Sr": 15.32}, "method": "One cell of this glass, which learned potentials quenched from the melt and DFT then relaxed. One cell's values scatter about the glass's. Springs kept the hot anions from pairing. So fast a quench leaves more disorder than a real glass has, and the composition may really crystallise or unmix. VASP then calculated the cells in r²SCAN+rVV10 at one k-point, without spin. A cell counts as relaxed if no force is over 0.15 eV/Å. A learned potential proposes how the ions follow a strain or a field, and directions in which it slides are pinned. That can leave one cell's modulus a fifth too high. The moduli are Voigt's averages, an upper bound. Neighbours are counted within 1.32 times the cation's usual distance to its three nearest anions, and their means are over the cations. The mean bond length averages each kind of bond's median. The formation energy is from the elements' crystals and molecules, whose runs had their own cutoff and k-meshes, with no correction. The electrons' responses are plain r²SCAN's. The spectrum is of independent electrons on a finer mesh, with the empty bands raised by HSE06's shift. Tauc's line is fitted where α is 30,000 to 200,000 per cm, and no gap is given where it ends well below the cells' lowest transitions. The index is at 633 nm, from ε∞ in a finite field, with that spectrum's dispersion.", "check_against_measurements": {"summary": "Against measurements on dense films and bulk glasses of oxides and oxynitrides, this method's mean error, and its root-mean-square error in a change, were: density 1% low and 5% (45 cases); Young's modulus 18% low and 21% (29 cases); index 1% high and 3% (34 cases); dielectric constant κ 3% low and 37% (76 cases); Tauc gap 13% low and 23% (31 cases, and 1 with no value). Over amorphous materials of all sorts, they were 1% high and 2% for 50 bond lengths, and 1% high and 13% for 53 coordination numbers. No formation energy or thermal conductivity was compared.", "properties": {"density": {"bar": "met", "least_change_taken_as_resolved": "12%"}, "Young's modulus": {"bar": "missed, with an error in a change of 21% (23% among films), against a bar of 11% and 64% for predicting no change", "least_change_taken_as_resolved": "26%"}, "refractive index": {"bar": "missed, with an error in a change of 4.1% among films, against a bar of 3.5% and 19% for predicting no change", "least_change_taken_as_resolved": "7%"}, "dielectric constant κ": {"bar": "missed, with an error in a change of 37% (45% among films), against a bar of 15% and 90% for predicting no change", "least_change_taken_as_resolved": "57%"}, "Tauc gap": {"bar": "missed, with an error in a change of 23%, against a bar of 9% and 39% for predicting no change", "least_change_taken_as_resolved": "26%"}, "mean bond length": {"bar": "missed, with an error in a change of 2.7% among films, against a bar of 2% and 22% for predicting no change", "least_change_taken_as_resolved": "4%"}, "mean coordination number": {"bar": "missed, with an error in a change of 13% (15% among films), against a bar of 10% and 69% for predicting no change", "least_change_taken_as_resolved": "17%"}}}, "atoms_in_the_cell": {"Al": 22, "O": 58, "P": 4, "Sr": 15}, "density_g_per_cm3": 3.562, "youngs_modulus_gpa": 73.04, "mean_coordination": 5.195, "mean_bond_length_angstrom": 2.179, "formation_energy_ev_per_atom": -3.192, "static_dielectric_constant": 9.3, "refractive_index": 1.662, "tauc_gap_ev": 5.381, "bulk_modulus_gpa": 60.012, "shear_modulus_gpa": 28.154, "electronic_dielectric_constant": 2.715, "hse06_gap_between_levels_at_gamma_ev": 5.104, "failures": [], "structure_from_the_learned_potential": {"cubic_cell_side_angstrom": 11.143, "positions_angstrom": {"Al": [[5.878, 11.065, 4.268], [4.462, 1.05, 6.874], [7.111, 5.6, 4.164], [7.554, 3.604, 0.946], [6.481, 1.173, 1.868], [9.592, 4.229, 3.421], [1.417, 0.38, 6.723], [6.508, 8.553, 10.418], [7.129, 5.594, 9.376], [10.062, 9.062, 0.337], [0.822, 8.363, 6.698], [5.391, 3.308, 3.321], [4.074, 6.883, 2.871], [1.842, 6.446, 7.952], [6.591, 6.458, 0.946], [5.605, 3.272, 8.579], [4.492, 2.859, 0.751], [7.904, 9.468, 2.031], [2.491, 4.164, 3.636], [9.118, 6.99, 2.527], [1.359, 3.455, 6.763], [10.432, 2.107, 5.37]], "O": [[4.358, 0.471, 8.509], [3.726, 3.079, 2.949], [2.495, 10.633, 10.729], [0.181, 6.971, 7.67], [4.914, 6.334, 1.457], [0.606, 9.419, 0.678], [1.21, 9.935, 7.423], [4.938, 1.181, 1.006], [7.101, 8.27, 0.953], [2.487, 7.512, 6.705], [6.806, 10.721, 2.586], [9.297, 8.906, 7.313], [1.459, 0.373, 1.711], [10.757, 3.531, 6.456], [0.443, 8.581, 5.021], [10.194, 5.911, 3.406], [8.709, 5.656, 8.718], [0.423, 0.724, 5.307], [9.937, 7.424, 1.014], [4.808, 3.086, 10.153], [3.003, 5.797, 3.743], [4.287, 10.787, 3.669], [7.511, 6.165, 2.52], [0.237, 0.561, 10.677], [9.914, 8.746, 9.749], [5.315, 7.466, 4.051], [1.232, 3.84, 2.397], [6.165, 6.881, 10.211], [4.686, 2.83, 7.115], [2.117, 4.731, 7.723], [5.716, 4.576, 4.445], [8.845, 8.588, 3.219], [0.339, 3.555, 0.024], [2.809, 3.519, 0.449], [7.536, 9.086, 9.121], [9.047, 10.962, 8.836], [5.784, 5.014, 8.382], [3.04, 0.372, 6.068], [7.28, 6.96, 5.364], [5.831, 0.577, 5.895], [2.17, 3.472, 5.191], [5.202, 9.608, 10.445], [5.246, 8.074, 6.454], [9.076, 1.311, 6.096], [8.36, 4.499, 4.694], [7.324, 5.015, 11.097], [1.303, 1.886, 7.673], [7.642, 1.83, 0.707], [2.409, 7.068, 9.439], [3.08, 8.274, 2.669], [7.179, 2.506, 8.495], [6.712, 9.418, 4.863], [1.543, 5.675, 0.708], [9.047, 10.292, 0.998], [10.319, 2.668, 3.746], [6.294, 1.805, 3.549], [8.985, 3.852, 1.836], [5.887, 3.621, 1.647]], "P": [[1.423, 4.171, 0.892], [1.185, 10.839, 0.356], [6.151, 8.051, 5.247], [8.991, 9.455, 8.695]], "Sr": [[10.132, 1.662, 1.447], [10.679, 6.235, 10.084], [4.202, 5.331, 6.295], [7.127, 2.602, 5.935], [3.199, 9.122, 5.012], [0.908, 7.434, 2.777], [9.63, 2.063, 8.396], [6.479, 0.483, 9.71], [9.556, 10.073, 5.203], [4.118, 10.003, 1.394], [9.472, 6.018, 6.487], [2.623, 1.759, 9.64], [3.41, 9.295, 8.771], [3.901, 5.677, 10.447], [2.396, 1.16, 3.808]]}}, "structure_relaxed_by_dft": {"cubic_cell_side_angstrom": 11.133, "positions_angstrom": {"Al": [[5.867, 11.055, 4.239], [4.488, 1.06, 6.843], [7.093, 5.6, 4.192], [7.535, 3.617, 0.945], [6.472, 1.169, 1.855], [9.574, 4.223, 3.437], [1.443, 0.368, 6.696], [6.492, 8.546, 10.429], [7.109, 5.628, 9.383], [10.058, 9.047, 0.328], [0.846, 8.318, 6.694], [5.377, 3.32, 3.312], [4.042, 6.896, 2.902], [1.871, 6.423, 7.969], [6.574, 6.465, 0.974], [5.627, 3.284, 8.572], [4.483, 2.859, 0.751], [7.905, 9.468, 2.038], [2.459, 4.158, 3.622], [9.105, 6.984, 2.535], [1.358, 3.448, 6.767], [10.431, 2.087, 5.374]], "O": [[4.396, 0.478, 8.478], [3.71, 3.09, 2.935], [2.47, 10.64, 10.633], [0.211, 6.955, 7.706], [4.904, 6.36, 1.501], [0.609, 9.429, 0.633], [1.265, 9.899, 7.378], [4.925, 1.183, 1.003], [7.104, 8.263, 0.964], [2.496, 7.442, 6.67], [6.814, 10.723, 2.59], [9.278, 8.834, 7.299], [1.471, 0.394, 1.635], [10.748, 3.515, 6.464], [0.416, 8.531, 5.028], [10.179, 5.9, 3.411], [8.69, 5.706, 8.722], [0.442, 0.711, 5.285], [9.929, 7.412, 1.017], [4.822, 3.098, 10.143], [2.934, 5.799, 3.7], [4.272, 10.787, 3.636], [7.484, 6.184, 2.556], [0.207, 0.576, 10.615], [9.917, 8.727, 9.729], [5.172, 7.43, 4.207], [1.214, 3.802, 2.371], [6.115, 6.882, 10.23], [4.707, 2.838, 7.106], [2.117, 4.696, 7.766], [5.698, 4.577, 4.449], [8.848, 8.585, 3.221], [0.327, 3.533, 0.001], [2.797, 3.494, 0.434], [7.535, 9.01, 9.12], [9.008, 10.903, 8.78], [5.779, 5.028, 8.38], [3.063, 0.393, 6.036], [7.221, 6.955, 5.395], [5.85, 0.585, 5.862], [2.157, 3.482, 5.189], [5.221, 9.643, 10.45], [5.275, 8.152, 6.566], [9.092, 1.277, 6.118], [8.352, 4.51, 4.718], [7.328, 5.048, 11.104], [1.31, 1.865, 7.654], [7.625, 1.847, 0.696], [2.497, 7.085, 9.415], [3.063, 8.297, 2.686], [7.208, 2.526, 8.49], [6.651, 9.387, 4.825], [1.537, 5.643, 0.686], [9.041, 10.281, 0.987], [10.288, 2.654, 3.754], [6.28, 1.819, 3.529], [8.961, 3.862, 1.849], [5.866, 3.644, 1.635]], "P": [[1.414, 4.14, 0.87], [1.171, 10.845, 0.284], [6.098, 8.053, 5.311], [8.973, 9.394, 8.675]], "Sr": [[10.136, 1.688, 1.432], [10.645, 6.202, 10.081], [4.2, 5.327, 6.299], [7.162, 2.596, 5.943], [3.18, 9.135, 5.006], [0.905, 7.406, 2.776], [9.692, 2.0, 8.42], [6.517, 0.478, 9.682], [9.553, 10.039, 5.213], [4.044, 10.016, 1.36], [9.462, 6.06, 6.497], [2.669, 1.775, 9.594], [3.502, 9.27, 8.715], [3.903, 5.655, 10.468], [2.392, 1.161, 3.759]]}}, "run_times": ["melt and quench on the learned potential PET-MAD-S 1.6 (with VASP's single points, to correct its pressure), 6 runs (99 to 101 atoms): 6,734 to 7,414 s each on 4 vCPUs (AMD EPYC).", "r²SCAN+rVV10 relaxation in VASP, 6 runs (99 to 101 atoms): 300 to 1,553 s each on 16 vCPUs (AMD EPYC, Intel Xeon).", "r²SCAN response to a field in VASP, 4 runs (99 to 101 atoms): 1,375 to 2,924 s each on 16 vCPUs (AMD EPYC).", "r²SCAN+rVV10 force constants in VASP, 4 runs (99 to 101 atoms): 427 to 666 s each on 16 vCPUs (AMD EPYC, Intel Xeon).", "r²SCAN+rVV10 elastic constants in VASP, 6 runs (99 to 101 atoms): 693 to 1,138 s each on 16 vCPUs (AMD EPYC, Intel Xeon).", "HSE06 levels in VASP, 4 runs (99 to 101 atoms): 210 to 319 s each on 16 vCPUs (AMD EPYC, Intel Xeon).", "r²SCAN optical spectrum in VASP, 4 runs (99 to 101 atoms): 610 to 845 s each on 16 vCPUs (AMD EPYC, Intel Xeon)."]}